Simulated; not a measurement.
{"formula": "CrFeCo6", "space_group": "P-6m2", "property": "magnetic ground state among collinear orders", "method": {"name": "r²SCAN", "program": "dft", "known_error": "On metals of V to Ni other than oxides and halides in our tests, it told rightly whether a magnet has a net moment or is an antiferromagnet in 82 of 96, made strong magnets' net moments 14% too large on average, and gave moments to 13 of 22 that have no magnetic order. Its competing phases and elements may have used any of our builds. Put on one zero, their energies agreed within 0.13 meV per atom in nine of ten, but about one magnetic run in fifty ended in another state."}, "notes": ["The moments are spins alone, and a site's is that within a sphere whose radius is about 0.4 of its atom's shortest bond.", "A label such as Co1 counts that element's sites, in the structure's order.", "Moments that are too large can reverse the polarisation's sign, as they do in iron.", "r²SCAN puts the magnetic metals Cr, Fe and Co too low in energy beside many of their compounds, so one that has been made can seem unstable, most of all where that element is among its competing phases.", "In our tests r²SCAN made most magnetic metals' net moments too large, a few by over half. A weak moment can be several times too large, and even a large one may not be real."], "caution": "Some of these results are doubtful; see the notes after them.", "structure": {"cell": {"a": 5.007, "c": 4.067}, "sites": [["Cr", "1a", 0, 0, 0], ["Fe", "1d", "1/3", "2/3", 0.5], ["Co", "3j", 0.5014, 0.4986, 0], ["Co", "3k", 0.8301, 0.1699, 0.5]], "relaxed_in": "r²SCAN", "starting_structure": "a calculated one from the Alexandria database"}, "values": {"magnetic_order": "ferrimagnetic", "kind_of_order_is_decided_in_this_method": true, "net_moment_μB_per_formula_unit": 9.05, "magnetisation_T": 1.19, "site_moments_μB": {"Cr": -2.87, "Fe": 2.91, "Co1": 1.65, "Co2": 1.72}, "spin_polarisation_at_fermi_level_percent": -60, "list_of_orders": [{"order": "the ground state's order (spins opposed in none of the Co2–Co2 pairs at 2.45 Å, none of the Co1–Co1 pairs at 2.48 Å, none of the Co1–Co2 pairs at 2.48 Å, none of the Co1–Fe pairs at 2.50 Å and all of the Co1–Cr pairs at 2.50 Å)", "energy_meV_per_magnetic_atom": 0}, {"order": "spins opposed in none of the Co2–Co2 pairs at 2.45 Å, none of the Co1–Co1 pairs at 2.48 Å, half of the Co1–Co2 pairs at 2.48 Å, half of the Co1–Fe pairs at 2.50 Å and all of the Co1–Cr pairs at 2.50 Å", "energy_meV_per_magnetic_atom": 100}, {"order": "Co opposed to Cr and Fe (spins opposed in none of the Co2–Co2 pairs at 2.45 Å, none of the Co1–Co1 pairs at 2.48 Å, none of the Co1–Co2 pairs at 2.48 Å, all of the Co1–Fe pairs at 2.50 Å and all of the Co1–Cr pairs at 2.50 Å) (2.3 μB on Fe)", "energy_meV_per_magnetic_atom": 102}, {"order": "Co opposed to Cr and Fe (spins opposed in none of the Co2–Co2 pairs at 2.45 Å, none of the Co1–Co1 pairs at 2.48 Å, none of the Co1–Co2 pairs at 2.48 Å, all of the Co1–Fe pairs at 2.50 Å and all of the Co1–Cr pairs at 2.50 Å)", "energy_meV_per_magnetic_atom": 111}]}, "ground_state": {"method": "r²SCAN", "program": "dft", "energy_above_hull_meV_per_atom": 173}, "notes_on_the_results": {"notes": ["By their coarse meshes of k-points, the list's energies can be several meV off.", "The polarisation is averaged over about 0.1 eV, and is negative since it favours the minority spin.", "Spins are parallel out to 2.48 Å, and opposed in all of the Co1–Cr pairs at 2.50 Å and in none of the Co2–Fe pairs at 2.50 Å.", "This is the lowest state found from 46 collinear starts. The list's distances and energies, per Cr or Fe or Co atom, are from rougher runs with fewer k-points, on the structure relaxed from parallel spins. Some spins of a parallel start turned over by themselves, so there is no relaxed parallel state to compare with. One of the rougher runs did end with its spins parallel (2.2 μB on Cr), at +107 on the list's scale. The list leaves out further states, from +107 up."]}}